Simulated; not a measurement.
{"formula": "Y3InSe6", "space_group": "Cmc2_1", "property": "electric field gradients and quadrupole couplings", "method": {"name": "r²SCAN+rVV10", "program": "dft", "known_error": "In our tests on 74 crystals, 83 quadrupole couplings of various elements lay typically 10% from the measured ones, and within 25% four times in five, though small ones can be far off."}, "notes": ["The gradients are for atoms at rest. Vzz is the tensor's principal value of largest size. A coupling is the size of eQVzz/h, for the isotope's tabulated quadrupole moment Q (Stone, IAEA, INDC(NDS)-0833, 2021). A site's number counts its element's sites in the structure's order.", "Spin–orbit coupling is left out, which can move the gradients at and beside In. In our tests it moved some heavy elements' by next to nothing, and Bi's in Bi₂Se₃ by over half.", "The remaining notes are on the crystal's structure and ground state.", "The gap in r²SCAN+rVV10 is typically 20 to 30% too narrow, by our tests."], "caution": "Some of these results are doubtful; see the notes after them.", "values": {"sites": {"Y1": {"Vzz_1e21_V_per_m2": -3.79, "asymmetry": 0.23}, "Y2": {"Vzz_1e21_V_per_m2": -5.58, "asymmetry": 0.41}, "In": {"Vzz_1e21_V_per_m2": -6.93, "asymmetry": 0.59, "Vzz_axis": "along c (towards a neighbouring Se)", "isotope": "115In", "quadrupole_coupling_size_MHz": 129, "highest_NQR_line_MHz": 20.9}, "Se1": {"Vzz_1e21_V_per_m2": 26.4, "asymmetry": 0.17}, "Se2": {"Vzz_1e21_V_per_m2": 11.9, "asymmetry": 0.05}, "Se3": {"Vzz_1e21_V_per_m2": 2.22, "asymmetry": 0.93}, "Se4": {"Vzz_1e21_V_per_m2": 17.8, "asymmetry": 0.42}}}, "structure": {"cell": {"a": 11.173, "b": 13.891, "c": 6.84}, "sites": [["Y", "4a", 0, 0.0941, 0], ["Y", "8b", 0.1849, 0.4024, 0.0973], ["In", "4a", 0, 0.2962, 0.6238], ["Se", "4a", 0, 0.2788, 0.2528], ["Se", "4a", 0, 0.4662, 0.7928], ["Se", "8b", 0.1632, 0.0355, 0.2962], ["Se", "8b", 0.1743, 0.2271, 0.8297]], "relaxed_in": "r²SCAN+rVV10", "starting_structure": "a calculated one from the Alexandria database"}, "ground_state": {"method": "r²SCAN+rVV10", "program": "dft", "energy_above_hull_meV_per_atom": 16, "magnetic_order": "none"}, "notes_on_the_results": {"notes": ["By Löwdin's projections, In's p orbital along the axis of Vzz holds 0.58 electrons, and the two across it 0.52 each on average. These counts move charge from anions to cations, so they compare only between sites with like neighbours, and to about 0.03 electron. In our tests an imbalance of under 0.2 electron followed the gradient poorly.", "Where the asymmetry is near 1, Vzz's sign and axis say little.", "The remaining notes are on the crystal's structure and ground state.", "Another structure of this formula, one built by analogy with a form of Gd₃InSe₆, in space group Pnnm, lies 15 meV per atom below the crystal."]}, "run_times": {"this_property": ["r²SCAN+rVV10 single point with electric field gradients (20 atoms, 90 k-points): 23 s on 16 vCPUs (AMD EPYC).", "r²SCAN+rVV10 single point (20 atoms, 90 k-points): 35 s on 16 vCPUs (AMD EPYC).", "Together these used 15 vCPU-minutes."]}}